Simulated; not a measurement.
{"material": "amorphous Ca₀.₉Al₀.₁O₁.₀₅ on GaAs", "family": "amorphous insulators on silicon, germanium and other cubic channels", "design": {"channel": "GaAs", "host": "Ca", "guest": "Al", "share": 0.1, "nitrogen": 0}, "what": "one periodic stack of amorphous Ca₀.₉Al₀.₁O₁.₀₅ and GaAs(001), with two interfaces", "formula": "Al8Ca67Ga48As40O91", "method": "A stack is periodic, with two abrupt interfaces on GaAs(001), and has no native oxide, interlayer, hydrogen or fixed charge. Both of the channel's faces end in Ga. The insulator has just enough extra anions to take the electrons of the faces' cut bonds. The insulator was melted and quenched between the faces by the learned potential PET-MAD, with every mass set to 25 u, under restraints that keep the channel whole, its back bonds free of anions, the anions apart and the film unpolarised. Then r²SCAN relaxed it for up to about eight steps at one k-point, with the channel's inner planes held, and lined up the two sides by the potentials at their atoms. The insulator's edges are medians over 6 cells of the glass alone, which PET-MAD quenched and r²SCAN relaxed. They are from PBE0 with 1/ε∞ of exact exchange, in one snapshot of PET-MAD's zero-point and 300 K vibrations. The channel's edges are HSE06's at r²SCAN's lattice, with the valence edge raised as spin–orbit coupling raises r²SCAN's. The code is our DFT code, but for the channel's lattice and spin–orbit shift and the glass's ε∞, which are VASP's.", "check_against_measurements": {"summary": "This method failed its check, against internal photoemission from one group on 12 channels and photoemission from seven groups on silicon. Between channels, a change in the insulator's conduction edge over the channel's valence edge was 0.68 eV off (root mean square), where 0.5 was allowed and predicting no change gives 0.70. A change of insulator was 0.69 eV off for electrons, against 0.64, and 0.87 for holes, against 0.92. Without silica, both were about twice as far off as predicting no change. Against internal photoemission, the conduction edges of insulators other than silica lay 0.5 eV too low on silicon, on average, and 0.5 eV too high on germanium. Barriers for holes were 0.7 eV too high on average, and Al₂O₃'s and HfO₂'s on silicon 0.9 to 2.3 eV too high. Nine of the alloy channels weren't compared, SiGe among them. The channel's gap, which the barrier for electrons subtracts, is unchecked, as are the density, the permittivity and the bonds.", "properties": {}}, "caveats": ["The potential feels no long-range field, and it sets where the ions near the interface end up, and so the interface's dipole. Melting eight pairs again in r²SCAN moved their mean barriers by up to 0.7 eV, and the standard errors leave that out.", "A stack has a gap if r²SCAN gives it over 0.3 eV at its one k-point. The others are averaged in, and the mean is unsound if they are the majority.", "By our own rule, a cell is partly crystallised if its cations' strongest Bragg peak is over half a perfect crystal's. Glassy ones have 0.15 to 0.4 of it, and some lie between.", "The hybrid's gaps of these glasses can miss those of real films by about 2 eV either way. Silica's is 9.9 eV against a measured 8.9 (Afanas'ev and Stesmans, 2000)."], "this_stack": {"electron_barrier_ev": 1.797, "hole_barrier_ev": 2.268, "r2scan_gap_at_one_k_point_ev": 1.456}, "mean_of_all_stacks": {"electron_barrier_ev": 1.645, "hole_barrier_ev": 2.421, "percent_with_a_gap": 100.0}, "partly_crystallised": false, "strongest_bragg_peak_of_the_cations": 0.143, "mean_atom_of_the_channel_faces": {"bonds_to_insulator_anions": 2.0, "bonds_to_insulator_cations": 0.0, "bonds_along_the_face": 0.0, "share_with_under_four_bonds": 0.062}, "largest_force_left_ev_angstrom": 0.158, "quench_ps": 13.8, "structure_from_learned_potential": {"lattice_angstrom": [[11.336, 0.0, 0.0], [0.0, 11.336, 0.0], [0.0, 0.0, 41.13]], "sites_fractional": [["Ga", 0.018, 0.0243, 0.3496], ["Ga", 0.2252, 0.2315, 0.3369], ["Ga", 0.9533, 0.5251, 0.373], ["Ga", 0.2766, 0.7772, 0.3503], ["Ga", 0.4747, 0.9857, 0.3412], ["Ga", 0.7836, 0.2912, 0.3474], ["Ga", 0.5226, 0.5362, 0.3474], ["Ga", 0.7174, 0.7464, 0.3523], ["As", 0.1107, 0.3857, 0.3105], ["As", 0.3711, 0.1223, 0.3062], ["As", 0.1255, 0.8767, 0.3151], ["As", 0.3789, 0.6357, 0.3101], ["As", 0.628, 0.3847, 0.3131], ["As", 0.8773, 0.1319, 0.3131], ["As", 0.6227, 0.8757, 0.3109], ["As", 0.8747, 0.6322, 0.3208], ["Ga", 0.0023, 0.2523, 0.2755], ["Ga", 0.2431, 0.9934, 0.2752], ["Ga", 0.9985, 0.7494, 0.2801], ["Ga", 0.248, 0.4962, 0.2757], ["Ga", 0.5033, 0.2538, 0.2757], ["Ga", 0.7523, 0.0038, 0.277], ["Ga", 0.5035, 0.7531, 0.2745], ["Ga", 0.7582, 0.5091, 0.2788], ["As", 0.125, 0.125, 0.2412], ["As", 0.375, 0.375, 0.2412], ["As", 0.125, 0.625, 0.2412], ["As", 0.375, 0.875, 0.2412], ["As", 0.625, 0.125, 0.2412], ["As", 0.875, 0.375, 0.2412], ["As", 0.625, 0.625, 0.2412], ["As", 0.875, 0.875, 0.2412], ["Ga", 0.0, 0.0, 0.2067], ["Ga", 0.25, 0.25, 0.2067], ["Ga", 0.0, 0.5, 0.2067], ["Ga", 0.25, 0.75, 0.2067], ["Ga", 0.5, 0.0, 0.2067], ["Ga", 0.75, 0.25, 0.2067], ["Ga", 0.5, 0.5, 0.2067], ["Ga", 0.75, 0.75, 0.2067], ["As", 0.125, 0.375, 0.1723], ["As", 0.375, 0.125, 0.1723], ["As", 0.125, 0.875, 0.1723], ["As", 0.375, 0.625, 0.1723], ["As", 0.625, 0.375, 0.1723], ["As", 0.875, 0.125, 0.1723], ["As", 0.625, 0.875, 0.1723], ["As", 0.875, 0.625, 0.1723], ["Ga", 0.0, 0.25, 0.1378], ["Ga", 0.25, 0.0, 0.1378], ["Ga", 0.0, 0.75, 0.1378], ["Ga", 0.25, 0.5, 0.1378], ["Ga", 0.5, 0.25, 0.1378], ["Ga", 0.75, 0.0, 0.1378], ["Ga", 0.5, 0.75, 0.1378], ["Ga", 0.75, 0.5, 0.1378], ["As", 0.125, 0.125, 0.1034], ["As", 0.375, 0.375, 0.1034], ["As", 0.125, 0.625, 0.1034], ["As", 0.375, 0.875, 0.1034], ["As", 0.625, 0.125, 0.1034], ["As", 0.875, 0.375, 0.1034], ["As", 0.625, 0.625, 0.1034], ["As", 0.875, 0.875, 0.1034], ["Ga", 0.0006, 0.0028, 0.0683], ["Ga", 0.2496, 0.251, 0.0654], ["Ga", 0.0043, 0.4996, 0.0679], ["Ga", 0.2449, 0.7549, 0.0702], ["Ga", 0.4982, 0.0056, 0.0667], ["Ga", 0.7497, 0.2503, 0.0695], ["Ga", 0.5006, 0.4974, 0.07], ["Ga", 0.7585, 0.7426, 0.0699], ["As", 0.1333, 0.3921, 0.0285], ["As", 0.3696, 0.1261, 0.028], ["As", 0.1305, 0.8823, 0.0338], ["As", 0.3702, 0.6228, 0.0376], ["As", 0.6247, 0.3766, 0.0343], ["As", 0.8811, 0.138, 0.034], ["As", 0.6503, 0.8765, 0.0354], ["As", 0.8868, 0.63, 0.0337], ["Ga", 0.9829, 0.2875, 0.9976], ["Ga", 0.2729, 0.9653, 0.9931], ["Ga", 0.0208, 0.752, 0.9983], ["Ga", 0.2355, 0.5495, 0.9933], ["Ga", 0.5353, 0.2228, 0.9982], ["Ga", 0.7506, 0.0248, 0.9989], ["Ga", 0.4806, 0.7809, 0.0161], ["Ga", 0.7654, 0.4968, 0.0025], ["O", 0.5246, 0.0652, 0.3776], ["Al", 0.5129, 0.8816, 0.8862], ["Ca", 0.6314, 0.1566, 0.6241], ["O", 0.4409, 0.8375, 0.7036], ["O", 0.3796, 0.8117, 0.8981], ["Ca", 0.7391, 0.7745, 0.9526], ["Al", 0.7507, 0.0376, 0.469], ["O", 0.5808, 0.3248, 0.5456], ["O", 0.7239, 0.8417, 0.3888], ["O", 0.3775, 0.033, 0.5403], ["O", 0.5868, 0.8431, 0.8493], ["O", 0.2245, 0.984, 0.669], ["O", 0.1939, 0.1927, 0.435], ["Ca", 0.7663, 0.302, 0.4347], ["Ca", 0.941, 0.1259, 0.5094], ["Ca", 0.4435, 0.9774, 0.6622], ["Al", 0.2062, 0.6948, 0.5439], ["Ca", 0.0377, 0.8853, 0.6599], ["Ca", 0.7976, 0.2275, 0.949], ["Ca", 0.2821, 0.1264, 0.4838], ["Ca", 0.2402, 0.1192, 0.6234], ["O", 0.0258, 0.9236, 0.7912], ["O", 0.2216, 0.8268, 0.5669], ["Ca", 0.7729, 0.1068, 0.7067], ["O", 0.9392, 0.472, 0.5086], ["O", 0.9202, 0.6213, 0.4086], ["Al", 0.9217, 0.6068, 0.5292], ["Ca", 0.5206, 0.2692, 0.376], ["O", 0.6866, 0.5682, 0.9681], ["Ca", 0.0458, 0.2875, 0.3995], ["O", 0.114, 0.0633, 0.7294], ["O", 0.6921, 0.9736, 0.5038], ["O", 0.856, 0.2226, 0.5499], ["O", 0.4357, 0.0927, 0.6146], ["Al", 0.9174, 0.0307, 0.7982], ["Ca", 0.3917, 0.8471, 0.8142], ["Ca", 0.7894, 0.3978, 0.5462], ["O", 0.5004, 0.1494, 0.4897], ["O", 0.0101, 0.5152, 0.9152], ["O", 0.1738, 0.9593, 0.4868], ["O", 0.5057, 0.0029, 0.7964], ["Ca", 0.4963, 0.9421, 0.5034], ["O", 0.6297, 0.8751, 0.9155], ["Ca", 0.7466, 0.8678, 0.5451], ["O", 0.8795, 0.9525, 0.6904], ["Ca", 0.1797, 0.0047, 0.5423], ["Ca", 0.0221, 0.8277, 0.5809], ["Ca", 0.5523, 0.5809, 0.4228], ["O", 0.2415, 0.4239, 0.5195], ["O", 0.4545, 0.514, 0.5003], ["O", 0.8694, 0.5647, 0.5678], ["O", 0.8862, 0.2617, 0.7071], ["Ca", 0.3173, 0.3544, 0.4239], ["Ca", 0.5864, 0.6683, 0.4979], ["O", 0.9215, 0.9182, 0.616], ["Ca", 0.3856, 0.4623, 0.556], ["Ca", 0.0395, 0.561, 0.5972], ["Ca", 0.5804, 0.0536, 0.9353], ["O", 0.9398, 0.8183, 0.9647], ["Ca", 0.5186, 0.4662, 0.9628], ["O", 0.2117, 0.9546, 0.9522], ["O", 0.6742, 0.4737, 0.456], ["O", 0.0555, 0.0393, 0.8918], ["O", 0.7139, 0.233, 0.3845], ["Ca", 0.9392, 0.1733, 0.8616], ["O", 0.3054, 0.3211, 0.59], ["Ca", 0.7735, 0.9595, 0.6459], ["O", 0.3972, 0.8555, 0.9852], ["O", 0.0663, 0.3474, 0.8602], ["Ca", 0.4624, 0.6932, 0.6701], ["O", 0.085, 0.8065, 0.441], ["Al", 0.302, 0.5319, 0.4929], ["O", 0.7657, 0.1881, 0.4804], ["Ca", 0.0593, 0.9039, 0.8461], ["O", 0.1125, 0.1245, 0.5843], ["Ca", 0.0057, 0.2312, 0.7457], ["Ca", 0.249, 0.8476, 0.7164], ["O", 0.6631, 0.0248, 0.5795], ["O", 0.9948, 0.1642, 0.8046], ["O", 0.1464, 0.3534, 0.7605], ["O", 0.2401, 0.5008, 0.4546], ["Ca", 0.0053, 0.7061, 0.9213], ["Ca", 0.0698, 0.014, 0.439], ["O", 0.5594, 0.7982, 0.5379], ["O", 0.8525, 0.2993, 0.9036], ["O", 0.4528, 0.4697, 0.3848], ["O", 0.1028, 0.4702, 0.387], ["Ca", 0.1261, 0.6232, 0.4215], ["Ca", 0.2493, 0.3966, 0.64], ["O", 0.079, 0.767, 0.7048], ["O", 0.8592, 0.3864, 0.9806], ["O", 0.3115, 0.881, 0.7669], ["Ca", 0.9701, 0.9006, 0.7352], ["O", 0.0074, 0.2072, 0.96], ["O", 0.9529, 0.95, 0.5399], ["Ca", 0.861, 0.5359, 0.4595], ["O", 0.5697, 0.2762, 0.9563], ["Ca", 0.776, 0.82, 0.8745], ["Ca", 0.14, 0.296, 0.5573], ["Ca", 0.6807, 0.9541, 0.8083], ["Ca", 0.5288, 0.8793, 0.4122], ["O", 0.2506, 0.677, 0.3833], ["O", 0.1396, 0.6681, 0.9764], ["O", 0.305, 0.2033, 0.7994], ["O", 0.8326, 0.6964, 0.5034], ["O", 0.3107, 0.2823, 0.3728], ["O", 0.4978, 0.7475, 0.4527], ["Ca", 0.2788, 0.8174, 0.4621], ["O", 0.5996, 0.0777, 0.9917], ["Ca", 0.051, 0.3274, 0.9143], ["O", 0.6212, 0.0574, 0.6718], ["Ca", 0.9669, 0.2736, 0.6594], ["Al", 0.5134, 0.1159, 0.448], ["O", 0.4877, 0.2556, 0.431], ["O", 0.9495, 0.3589, 0.4429], ["Ca", 0.6767, 0.1465, 0.5332], ["O", 0.6134, 0.6395, 0.3708], ["Ca", 0.141, 0.2983, 0.8117], ["O", 0.182, 0.2265, 0.6699], ["Ca", 0.411, 0.105, 0.8339], ["Ca", 0.3149, 0.2794, 0.7505], ["Ca", 0.4799, 0.9155, 0.5808], ["O", 0.7916, 0.0263, 0.9556], ["Ca", 0.2649, 0.4949, 0.3603], ["Ca", 0.3096, 0.0862, 0.3956], ["O", 0.0023, 0.7353, 0.8672], ["O", 0.9485, 0.9968, 0.3894], ["Ca", 0.8202, 0.4923, 0.9264], ["O", 0.3036, 0.582, 0.6593], ["O", 0.4505, 0.8108, 0.6285], ["Ca", 0.7365, 0.0396, 0.3835], ["O", 0.3473, 0.12, 0.7184], ["O", 0.6457, 0.0366, 0.437], ["Ca", 0.1947, 0.0269, 0.7828], ["Ca", 0.9951, 0.838, 0.4949], ["Ca", 0.5544, 0.3474, 0.4883], ["O", 0.1347, 0.1288, 0.3634], ["O", 0.8255, 0.1617, 0.6346], ["Ca", 0.2782, 0.7219, 0.6141], ["Ca", 0.1074, 0.6077, 0.6732], ["Ca", 0.4331, 0.191, 0.5669], ["O", 0.269, 0.6806, 0.5049], ["O", 0.3448, 0.5463, 0.9607], ["O", 0.8115, 0.0219, 0.7671], ["Ca", 0.3137, 0.7458, 0.9446], ["O", 0.0502, 0.6899, 0.5379], ["O", 0.4658, 0.0363, 0.8888], ["O", 0.2427, 0.5882, 0.5742], ["O", 0.3709, 0.896, 0.3676], ["Ca", 0.0107, 0.0116, 0.9449], ["Al", 0.2111, 0.1055, 0.6967], ["Ca", 0.2658, 0.9835, 0.8953], ["O", 0.892, 0.9779, 0.461], ["Ca", 0.089, 0.3676, 0.4821], ["Ca", 0.9112, 0.0916, 0.5885], ["O", 0.2621, 0.967, 0.8389], ["O", 0.8898, 0.377, 0.3704], ["O", 0.3997, 0.0051, 0.443], ["O", 0.1225, 0.1976, 0.5115], ["Ca", 0.9027, 0.8202, 0.4141], ["O", 0.0851, 0.7178, 0.6277], ["Ca", 0.4598, 0.9807, 0.7428], ["O", 0.0613, 0.4449, 0.6393], ["O", 0.81, 0.6806, 0.9114], ["O", 0.8508, 0.9926, 0.8374], ["Ca", 0.0083, 0.5363, 0.8624]]}, "structure_after_r2scan": {"lattice_angstrom": [[11.336, 0.0, 0.0], [0.0, 11.336, 0.0], [0.0, 0.0, 41.13]], "sites_fractional": [["Ga", 0.0098, 0.0201, 0.3484], ["Ga", 0.2192, 0.2291, 0.3367], ["Ga", 0.9466, 0.5131, 0.3722], ["Ga", 0.2689, 0.7706, 0.3487], ["Ga", 0.4673, 0.9829, 0.3409], ["Ga", 0.7734, 0.2833, 0.3461], ["Ga", 0.5171, 0.5293, 0.3453], ["Ga", 0.7096, 0.7434, 0.3511], ["As", 0.109, 0.3852, 0.3097], ["As", 0.3669, 0.1217, 0.3058], ["As", 0.1205, 0.8747, 0.3141], ["As", 0.3742, 0.632, 0.3092], ["As", 0.6242, 0.3812, 0.3117], ["As", 0.8716, 0.1285, 0.3119], ["As", 0.6179, 0.8753, 0.3103], ["As", 0.871, 0.6312, 0.3206], ["Ga", 0.9999, 0.2504, 0.2757], ["Ga", 0.2407, 0.9915, 0.2752], ["Ga", 0.9952, 0.7463, 0.2798], ["Ga", 0.2464, 0.4941, 0.2756], ["Ga", 0.5011, 0.2517, 0.2756], ["Ga", 0.7497, 0.001, 0.2767], ["Ga", 0.5007, 0.7508, 0.2745], ["Ga", 0.7573, 0.5084, 0.2789], ["As", 0.125, 0.125, 0.2412], ["As", 0.375, 0.375, 0.2412], ["As", 0.125, 0.625, 0.2412], ["As", 0.375, 0.875, 0.2412], ["As", 0.625, 0.125, 0.2412], ["As", 0.875, 0.375, 0.2412], ["As", 0.625, 0.625, 0.2412], ["As", 0.875, 0.875, 0.2412], ["Ga", 0.0, 0.0, 0.2067], ["Ga", 0.25, 0.25, 0.2067], ["Ga", 0.0, 0.5, 0.2067], ["Ga", 0.25, 0.75, 0.2067], ["Ga", 0.5, 0.0, 0.2067], ["Ga", 0.75, 0.25, 0.2067], ["Ga", 0.5, 0.5, 0.2067], ["Ga", 0.75, 0.75, 0.2067], ["As", 0.125, 0.375, 0.1723], ["As", 0.375, 0.125, 0.1723], ["As", 0.125, 0.875, 0.1723], ["As", 0.375, 0.625, 0.1723], ["As", 0.625, 0.375, 0.1723], ["As", 0.875, 0.125, 0.1723], ["As", 0.625, 0.875, 0.1723], ["As", 0.875, 0.625, 0.1723], ["Ga", 0.0, 0.25, 0.1378], ["Ga", 0.25, 0.0, 0.1378], ["Ga", 0.0, 0.75, 0.1378], ["Ga", 0.25, 0.5, 0.1378], ["Ga", 0.5, 0.25, 0.1378], ["Ga", 0.75, 0.0, 0.1378], ["Ga", 0.5, 0.75, 0.1378], ["Ga", 0.75, 0.5, 0.1378], ["As", 0.125, 0.125, 0.1034], ["As", 0.375, 0.375, 0.1034], ["As", 0.125, 0.625, 0.1034], ["As", 0.375, 0.875, 0.1034], ["As", 0.625, 0.125, 0.1034], ["As", 0.875, 0.375, 0.1034], ["As", 0.625, 0.625, 0.1034], ["As", 0.875, 0.875, 0.1034], ["Ga", 0.0018, 0.0015, 0.0687], ["Ga", 0.2503, 0.2501, 0.0655], ["Ga", 0.0049, 0.4972, 0.0676], ["Ga", 0.2458, 0.7538, 0.0701], ["Ga", 0.4975, 0.0046, 0.0678], ["Ga", 0.7488, 0.2507, 0.0689], ["Ga", 0.5021, 0.4967, 0.0697], ["Ga", 0.7586, 0.7424, 0.0694], ["As", 0.1335, 0.3869, 0.0281], ["As", 0.3709, 0.1184, 0.0286], ["As", 0.1283, 0.8775, 0.0337], ["As", 0.3692, 0.6202, 0.0371], ["As", 0.6226, 0.3759, 0.0332], ["As", 0.8808, 0.133, 0.0351], ["As", 0.6443, 0.878, 0.0353], ["As", 0.8816, 0.6223, 0.0331], ["Ga", 0.9815, 0.2772, 0.9982], ["Ga", 0.2707, 0.9606, 0.9935], ["Ga", 0.0192, 0.7403, 0.9993], ["Ga", 0.2368, 0.5442, 0.9927], ["Ga", 0.5234, 0.2272, 0.9981], ["Ga", 0.7509, 0.0184, 0.9997], ["Ga", 0.4785, 0.7777, 0.0148], ["Ga", 0.7652, 0.4881, 0.9991], ["O", 0.5151, 0.0604, 0.3776], ["Al", 0.4995, 0.8882, 0.8868], ["Ca", 0.6097, 0.1145, 0.6211], ["O", 0.409, 0.8154, 0.7032], ["O", 0.373, 0.8128, 0.8988], ["Ca", 0.747, 0.7835, 0.9512], ["Al", 0.7366, 0.0185, 0.4684], ["O", 0.5574, 0.3158, 0.5445], ["O", 0.7118, 0.836, 0.3879], ["O", 0.3451, 0.0209, 0.5374], ["O", 0.569, 0.8456, 0.8497], ["O", 0.1899, 0.964, 0.6658], ["O", 0.176, 0.1792, 0.4349], ["Ca", 0.7485, 0.2869, 0.437], ["Ca", 0.9188, 0.1088, 0.5134], ["Ca", 0.4102, 0.9518, 0.6614], ["Al", 0.1786, 0.6776, 0.5457], ["Ca", 0.0033, 0.8676, 0.6599], ["Ca", 0.7993, 0.203, 0.9507], ["Ca", 0.2627, 0.1115, 0.486], ["Ca", 0.2151, 0.1059, 0.6227], ["O", 0.0139, 0.8901, 0.7939], ["O", 0.1976, 0.8103, 0.5681], ["Ca", 0.7585, 0.0921, 0.6897], ["O", 0.9163, 0.4531, 0.5096], ["O", 0.9073, 0.609, 0.4071], ["Al", 0.895, 0.5884, 0.5299], ["Ca", 0.5099, 0.265, 0.3774], ["O", 0.6918, 0.5557, 0.9635], ["Ca", 0.0286, 0.2739, 0.3989], ["O", 0.0841, 0.0352, 0.7276], ["O", 0.6769, 0.9569, 0.5032], ["O", 0.8279, 0.2044, 0.5527], ["O", 0.4055, 0.0635, 0.6138], ["Al", 0.9085, 0.9983, 0.8019], ["Ca", 0.3789, 0.8382, 0.8161], ["Ca", 0.7606, 0.3808, 0.5496], ["O", 0.4877, 0.1407, 0.4904], ["O", 0.0081, 0.4991, 0.9147], ["O", 0.1496, 0.9456, 0.4873], ["O", 0.4873, 0.9931, 0.7953], ["Ca", 0.4811, 0.9321, 0.5039], ["O", 0.6167, 0.8906, 0.916], ["Ca", 0.717, 0.8641, 0.5489], ["O", 0.8404, 0.9101, 0.6892], ["Ca", 0.1515, 0.9854, 0.5427], ["Ca", 0.9897, 0.8154, 0.5819], ["Ca", 0.5471, 0.5734, 0.4208], ["O", 0.2213, 0.4048, 0.5193], ["O", 0.4307, 0.5075, 0.5015], ["O", 0.8385, 0.5494, 0.5683], ["O", 0.8622, 0.2413, 0.7067], ["Ca", 0.2939, 0.3416, 0.4249], ["Ca", 0.5694, 0.6562, 0.4982], ["O", 0.8541, 0.8897, 0.613], ["Ca", 0.3623, 0.443, 0.5568], ["Ca", 0.0101, 0.5466, 0.5972], ["Ca", 0.5367, 0.0637, 0.9366], ["O", 0.9436, 0.8029, 0.9648], ["Ca", 0.5117, 0.4651, 0.9603], ["O", 0.212, 0.9507, 0.9525], ["O", 0.6556, 0.4603, 0.4559], ["O", 0.0443, 0.0132, 0.8929], ["O", 0.7069, 0.2306, 0.3842], ["Ca", 0.9362, 0.1488, 0.8642], ["O", 0.2836, 0.2967, 0.5904], ["Ca", 0.7194, 0.8651, 0.6501], ["O", 0.3997, 0.8577, 0.984], ["O", 0.08, 0.3222, 0.8626], ["Ca", 0.4313, 0.6682, 0.6714], ["O", 0.0693, 0.7923, 0.4409], ["Al", 0.2779, 0.519, 0.494], ["O", 0.7621, 0.1667, 0.48], ["Ca", 0.063, 0.8755, 0.8487], ["O", 0.08, 0.1022, 0.5851], ["Ca", 0.9647, 0.1954, 0.7477], ["Ca", 0.2187, 0.8337, 0.7184], ["O", 0.6108, 0.0196, 0.5725], ["O", 0.9861, 0.1321, 0.8073], ["O", 0.1089, 0.3187, 0.7588], ["O", 0.2194, 0.4891, 0.4552], ["Ca", 0.0098, 0.6914, 0.9224], ["Ca", 0.052, 0.0015, 0.4407], ["O", 0.5342, 0.7861, 0.5378], ["O", 0.8475, 0.2786, 0.9044], ["O", 0.4469, 0.4646, 0.3825], ["O", 0.0951, 0.4567, 0.3871], ["Ca", 0.1121, 0.6123, 0.4211], ["Ca", 0.2252, 0.3807, 0.6403], ["O", 0.0508, 0.7525, 0.7042], ["O", 0.8585, 0.3717, 0.9801], ["O", 0.2936, 0.8612, 0.7683], ["Ca", 0.9374, 0.881, 0.736], ["O", 0.007, 0.1917, 0.9613], ["O", 0.9279, 0.9316, 0.5399], ["Ca", 0.8435, 0.5242, 0.4598], ["O", 0.5048, 0.2737, 0.9555], ["Ca", 0.749, 0.8352, 0.8761], ["Ca", 0.119, 0.2762, 0.5581], ["Ca", 0.6633, 0.9522, 0.8081], ["Ca", 0.5135, 0.8719, 0.4125], ["O", 0.2313, 0.6723, 0.3812], ["O", 0.1372, 0.6591, 0.9768], ["O", 0.2847, 0.1867, 0.7954], ["O", 0.8125, 0.6743, 0.5018], ["O", 0.3023, 0.2755, 0.3733], ["O", 0.4881, 0.734, 0.4514], ["Ca", 0.2546, 0.8038, 0.4648], ["O", 0.6339, 0.118, 0.9851], ["Ca", 0.0425, 0.3097, 0.9164], ["O", 0.599, 0.0079, 0.6651], ["Ca", 0.9487, 0.2708, 0.661], ["Al", 0.4965, 0.1071, 0.4488], ["O", 0.4683, 0.2461, 0.4315], ["O", 0.9307, 0.3501, 0.4412], ["Ca", 0.653, 0.1386, 0.5296], ["O", 0.61, 0.6312, 0.3681], ["Ca", 0.1213, 0.2759, 0.8108], ["O", 0.1561, 0.2089, 0.67], ["Ca", 0.392, 0.101, 0.8321], ["Ca", 0.2771, 0.2539, 0.7459], ["Ca", 0.4378, 0.8914, 0.5794], ["O", 0.8044, 0.9973, 0.9583], ["Ca", 0.2583, 0.4895, 0.3609], ["Ca", 0.2961, 0.0793, 0.3958], ["O", 0.0955, 0.7108, 0.8746], ["O", 0.9402, 0.9904, 0.3879], ["Ca", 0.8171, 0.4871, 0.9202], ["O", 0.2726, 0.5644, 0.6596], ["O", 0.4284, 0.7826, 0.6285], ["Ca", 0.7243, 0.0343, 0.385], ["O", 0.3193, 0.0885, 0.7155], ["O", 0.6295, 0.0303, 0.4369], ["Ca", 0.1743, 0.0063, 0.7842], ["Ca", 0.9655, 0.8194, 0.495], ["Ca", 0.5272, 0.3442, 0.4885], ["O", 0.1266, 0.1246, 0.3614], ["O", 0.8001, 0.1604, 0.6374], ["Ca", 0.2477, 0.7043, 0.6156], ["Ca", 0.079, 0.5929, 0.6739], ["Ca", 0.4184, 0.1658, 0.567], ["O", 0.2374, 0.6653, 0.5061], ["O", 0.3416, 0.5491, 0.9592], ["O", 0.8051, 0.996, 0.7704], ["Ca", 0.3038, 0.7455, 0.9442], ["O", 0.0217, 0.673, 0.5406], ["O", 0.4467, 0.0407, 0.8874], ["O", 0.2165, 0.5694, 0.5753], ["O", 0.3641, 0.8887, 0.3659], ["Ca", 0.0097, 0.9937, 0.9472], ["Al", 0.1802, 0.0811, 0.695], ["Ca", 0.2507, 0.9749, 0.8951], ["O", 0.8705, 0.9505, 0.4578], ["Ca", 0.0648, 0.3513, 0.4827], ["Ca", 0.8811, 0.0781, 0.5927], ["O", 0.2484, 0.9607, 0.8383], ["O", 0.8926, 0.3653, 0.364], ["O", 0.3843, 0.9957, 0.4435], ["O", 0.0985, 0.1816, 0.5119], ["Ca", 0.8914, 0.81, 0.4127], ["O", 0.0517, 0.7051, 0.6279], ["Ca", 0.4367, 0.9586, 0.7427], ["O", 0.0386, 0.4329, 0.6393], ["O", 0.816, 0.6905, 0.9076], ["O", 0.8368, 0.9686, 0.8403], ["Ca", 0.0817, 0.521, 0.8666]]}, "definitions": "The barrier for holes is the channel's valence edge less the insulator's, and that for electrons is the insulator's conduction edge less the channel's. By our own rule, the glass's valence edge passes over one filled level for every 20 anions, which in oxides usually puts it 0.2 to 0.7 eV under the highest, and with nitrogen can put it further. Its conduction edge passes over up to as many empty levels that are spread over fewer than ten atoms.", "run_times": ["r²SCAN and HSE06 on the channel's crystal in our DFT code (8 atoms): 46 s on 16 vCPUs (Intel Xeon).", "melt, quench and vibrations of the glass with PET-MAD, 6 runs (113 atoms): 914 to 3,038 s each on 4 vCPUs (AMD EPYC, Intel Xeon).", "r²SCAN relaxation of the glass in our DFT code, 6 runs (113 atoms): 83 to 1,224 s each on 16 vCPUs (AMD EPYC, Intel Xeon).", "levels of the glass in our DFT code, once with HSE06 and twice with dielectric-dependent PBE0, 6 runs (113 atoms): 298 to 519 s each on 16 vCPUs (AMD EPYC, Intel Xeon).", "melt and quench of the insulator on the channel with PET-MAD, 10 runs (254 atoms): 912 to 3,707 s each on 16 vCPUs (AMD EPYC).", "r²SCAN relaxation of the stack in our DFT code, 10 runs (254 atoms): 466 to 1,104 s each on 16 vCPUs (AMD EPYC, Intel Xeon)."]}